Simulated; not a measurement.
{"formula": "CePdSn", "space_group": "P-62m", "property": "altermagnetism and spin splitting", "method": {"name": "r²SCAN", "program": "dft", "known_error": "Its classing of a given order agreed with a second analysis for all 137 antiferromagnets in our tests, so it is as sure as the calculated order and structure."}, "notes": ["The values leave out spin–orbit coupling.", "The remaining notes are on the crystal's structure and ground state.", "r²SCAN leaves the 4f electron of trivalent Ce at the Fermi level, which can make an insulator a metal. A partly filled 4f shell has several states in r²SCAN, and a calculation can end in one that is up to 0.1 eV per atom above the lowest.", "r²SCAN can give a metal moments that are too large, or that the real one lacks, and can choose the wrong order."], "caution": "The crystal's structure or ground state is in some doubt; see the notes after the results.", "values": {"is_altermagnet": false, "largest_spin_moment_within_a_sphere_μB": 1.0}, "structure": {"cell": {"a": 7.616, "c": 4.185}, "sites": [["Ce", "3f", 0.4157, 0, 0], ["Pd", "1a", 0, 0, 0], ["Pd", "2d", "1/3", "2/3", 0.5], ["Sn", "3g", 0.7512, 0, 0.5]], "relaxed_in": "r²SCAN", "starting_structure": "a calculated one from the Materials Project"}, "ground_state": {"method": "r²SCAN", "program": "dft", "energy_above_hull_meV_per_atom": 0, "magnetic_order": "antiferromagnetic", "kind_of_order_is_decided_in_this_method": false}, "notes_on_the_results": {"notes": ["In the calculated order, spins are parallel out to 3.97 Å, and opposed in all of the Ce–Ce pairs at 4.18 Å and in none at 5.48 Å. The real crystal's pattern can be another.", "It isn't an altermagnet, since a translation takes one spin's atoms to the other's, which makes the two spins' bands the same at every k-point. None of the orders that were searched is one.", "The remaining notes are on the crystal's structure and ground state.", "The magnetic order is undecided, since the lowest states are too close to rank with confidence.", "Spin–orbit coupling takes the ground state's density of states at the Fermi level from 0.31 to 0.39 per eV per atom."]}}